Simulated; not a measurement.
{"formula": "Y5Pd2Te", "space_group": "I4/mcm", "property": "optical response and colour of a metal", "method": {"name": "r²SCAN", "program": "dft", "known_error": "In our tests on 21 metals, its reflectance near 633 nm missed the measured one by 4 percentage points in the median, but by 19 to 28 in copper, TiN and AuAl₂, and in an earlier test by 38 in VN."}, "notes": ["The spectrum is that of independent particles, without local fields or spin–orbit coupling. The free electrons' damping isn't calculated, but taken as 0.1 eV. The transitions between bands are smeared by 0.1 eV, and their lifetimes, which would smooth peaks and dips, are left out.", "A reflectance is a flat surface's at normal incidence, and the colour is that of its mirror reflection in daylight. They and ε are means over polarisations. The film is free-standing and has that mean ε, and the sunlight is AM1.5G. The sphere is far smaller than the wavelength, and a value for a range is a mean over photon energy. The dip is the lowest clear local minimum from 390 to 750 nm, and its place is only rough.", "The lowest plasmon is taken as the first energy at which ε₁ rises through zero with an ε₂ under 2, or under 5 if that zero is sharp. The strongest peak of energy loss can lie far higher. Over 8 eV ε₁ often grazes zero, so the plasmon can be many eV wide, and another zero could have counted. Its energy hasn't been tested against measurement."], "structure": {"cell": {"a": 7.874, "c": 13.346}, "sites": [["Y", "4c", 0, 0, 0], ["Y", "16l", 0.1543, 0.6543, 0.1402], ["Pd", "8h", 0.3621, 0.8621, 0], ["Te", "4a", 0, 0, 0.25]], "relaxed_in": "r²SCAN", "starting_structure": "a calculated one from the Alexandria database"}, "values": {"unscreened_plasma_energy_of_free_electrons_eV": 2.08, "least_unscreened_plasma_energy_over_polarisations_eV": 2.01, "polarisation_of_plasmon_and_onset": "none, as they are those of the mean ε", "lowest_plasmon_eV": 13.11, "interband_onset_eV": null, "reflectance_percent": {"450 nm": 38, "550 nm": 48, "633 nm": 54, "650 nm": 55}, "permittivity_at_633_nm": {"ε1": -4.3, "ε2": 13}, "dip_in_reflectance": {"wavelength_nm": 420, "reflectance_percent": 31}, "interband_ε2": {"0.5 eV": 69, "0.75 eV": 46, "1 eV": 33, "1.25 eV": 26, "1.5 eV": 23, "2 eV": 12, "3 eV": 6.8, "5 eV": 7.5}, "plasmonic_quality_−ε1/ε2_at_633_nm": 0.34, "colour_CIELAB": {"L*": 75, "a*": -2, "b*": 11, "C*": 11}, "sunlight_absorbed_by_an_opaque_piece_percent": 45, "daylight_through_a_10_nm_film_percent": 37, "width_of_hyperbolic_range_eV": 0.0, "absorption_of_a_small_sphere_in_water_um2_per_um3": {"400 to 700 nm": 25, "700 to 1350 nm": 6.1}, "mean_interband_ε2_from_800_to_2500_nm": 37}, "ground_state": {"method": "r²SCAN", "program": "dft", "energy_above_hull_meV_per_atom": 32, "magnetic_order": "none"}, "notes_on_the_results": {"notes": ["The free electrons' plasma energy is 2.08 eV (2.1 across c and 2.0 along c). The mean ε₁ first rises through zero at 0.29 eV, but with an ε₂ of 97 that is too damped to count as a plasmon. The lowest zero that is sharp, or has little loss, is the plasmon at 13.11 eV.", "Up to 8 eV, the mean ε₂ of the transitions between bands has a local peak of 10 at 3.9 eV. It is already over 1 at 0.3 eV, the lowest energy that is looked at, so no onset is given. A clear window, in which it stays under 1 just above the plasmon, is looked for only where the plasmon lies under 5 eV.", "At 633 nm, depending on the polarisation, it reflects 51% across c and 59% along c, a contrast of 8 points.", "Between 0.5 and 5 eV, a small sphere of it in water absorbs with its most prominent peak at 2.76 eV, where its cross-section for each volume is 36 μm² per μm³ and ε is −1.9 + 5.7i for the polarisation that absorbs most. By 5 eV that cross-section has risen further, to 64. The sphere's plasmon needs ε₁ near −3.5 and a small ε₂.", "From 4.39 eV to 5.01 eV, ε₁ is negative for one polarisation and positive for another, and that is the widest of several such stretches. But to count as hyperbolic it has to be larger in size than ε₂ in both, and no such range is 0.05 eV wide. Within that stretch it comes nearest at 4.64 eV, where ε is −1.3 + 8.5i across c and 1.2 + 7.6i along c."]}, "run_times": {"this_property": ["r²SCAN single point with independent-particle optics (16 atoms, 144 k-points, 36-point k-mesh for the optics, 292 bands, k·p interpolation between the k-points): 2.3 min on 4 vCPUs (AMD EPYC)."]}}